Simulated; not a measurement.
{"material": "amorphous Mg₀.₈Si₀.₂O₁.₀₃N₀.₁₁ on 4H-SiC", "family": "amorphous insulators on GaN and silicon carbide", "design": {"channel": "4H-SiC", "host": "Mg", "guest": "Si", "share": 0.2, "nitrogen": 0.1}, "what": "one periodic stack of amorphous Mg₀.₈Si₀.₂O₁.₀₃N₀.₁₁ and 4H-SiC(0001), with two interfaces", "formula": "Mg44C120H24N8O66Si131", "method": "Quenched from the melt with the learned potential PET-MAD, and partly relaxed in r²SCAN with the channel's inner planes held. The barriers use this stack's line-up, HSE06 edges for the channel, and dielectric-dependent PBE0 edges for the vibrating glass. The channel is two mirrored halves, whose backs are capped with hydrogen and face each other across a gap.", "check_against_measurements": {"summary": "Barriers for holes were compared with 18 photoemission values from three groups, mostly of simple oxides on GaN. A change of insulator within one group's values was 0.63 eV off, against 1.03 eV for predicting no change, but among the metal oxides alone it was hardly better than predicting no change. Barriers for electrons failed the same check (1.6 eV off, no better than no change), and oxynitrides, the interface's own dipole and the other properties are unchecked.", "properties": {"barrier for holes": {"bar": "missed, with an error in a change of 0.63 eV, where 0.5 was allowed and predicting no change gives 1.03", "least_change_taken_as_resolved": "0.65 eV"}}, "failed": {"barrier for electrons": "an error in a change of 1.63 eV, against a bar of 0.50 and 1.60 for predicting no change"}}, "known_limit": "Against 12 measured cases on GaN and SiC, ten of this method's conduction edges were within about 0.8 eV, as often high as low. MgO's was about 3 eV too low, and that of an oxide of Al and Ti 1.5 eV too high. So a change in the barrier for electrons between insulators was no better than predicting none.", "caveats": ["By our own rule, a cell is partly crystallised if its cations' strongest Bragg peak is over half a perfect crystal's. Glassy ones have 0.15 to 0.4 of it, and some lie between.", "The hybrid's gaps of these glasses can miss those of real films by about 2 eV either way. Silica's is 9.9 eV against a measured 8.9 (Afanas'ev and Stesmans, 2000), and MgO's barriers on GaN are 2.3 eV for holes and 0.1 for electrons, against a measured 1.2 and 2.8 (Supardan and colleagues, 2019)."], "why_null": "On GaN, this method put the conduction edge about 3 eV too low for MgO, and 1.5 eV too high for an oxide of Al and Ti, so it gives no barrier for electrons for insulators like those.", "quench_ps": 13.8, "partly_crystallised": false, "strongest_bragg_peak_of_the_cations": 0.174, "barriers_ev": {"electrons": null, "holes": 1.512}, "r2scan_gap_at_one_k_point_ev": 2.319, "largest_force_left_ev_angstrom": 0.127, "structure_from_learned_potential": {"lattice_angstrom": [[9.228, 5.328, 0.0], [-9.228, 5.328, 0.0], [0.0, 0.0, 45.337]], "sites_fractional": [["Si", 0.9988, 0.5065, 0.6055], ["Si", 0.1701, 0.8382, 0.6054], ["Si", 0.0019, 0.0043, 0.6025], ["Si", 0.1641, 0.3372, 0.6046], ["Si", 0.3349, 0.6693, 0.6048], ["Si", 0.3365, 0.1745, 0.6061], ["Si", 0.5007, 0.5084, 0.605], ["Si", 0.6714, 0.8422, 0.6043], ["Si", 0.5029, 0.0052, 0.606], ["Si", 0.6668, 0.336, 0.6042], ["Si", 0.8354, 0.6724, 0.6035], ["Si", 0.8355, 0.1726, 0.6018], ["C", 0.1678, 0.671, 0.5914], ["C", 0.3355, 0.0064, 0.5919], ["C", 0.1687, 0.1712, 0.5913], ["C", 0.3326, 0.5021, 0.5906], ["C", 0.5029, 0.8375, 0.5914], ["C", 0.501, 0.3395, 0.5916], ["C", 0.6686, 0.6738, 0.5909], ["C", 0.8358, 0.0048, 0.5895], ["C", 0.6675, 0.1701, 0.5905], ["C", 0.8328, 0.5039, 0.5906], ["C", 0.0039, 0.8383, 0.5907], ["C", 0.0002, 0.3402, 0.5903], ["Si", 0.1668, 0.6673, 0.5494], ["Si", 0.3336, 0.0012, 0.5496], ["Si", 0.1675, 0.1675, 0.549], ["Si", 0.3331, 0.5003, 0.549], ["Si", 0.5004, 0.8339, 0.5493], ["Si", 0.4998, 0.3341, 0.5493], ["Si", 0.6665, 0.6678, 0.5489], ["Si", 0.8333, 0.0002, 0.5481], ["Si", 0.6663, 0.167, 0.5488], ["Si", 0.8332, 0.5003, 0.5489], ["Si", 0.0011, 0.8342, 0.5487], ["Si", 0.0003, 0.3352, 0.5487], ["C", 0.1667, 0.5, 0.5352], ["C", 0.3333, 0.8333, 0.5352], ["C", 0.1667, 1.0, 0.5352], ["C", 0.3333, 0.3333, 0.5352], ["C", 0.5, 0.6667, 0.5352], ["C", 0.5, 0.1667, 0.5352], ["C", 0.6667, 0.5, 0.5352], ["C", 0.8333, 0.8333, 0.5352], ["C", 0.6667, 1.0, 0.5352], ["C", 0.8333, 0.3333, 0.5352], ["C", 0.0, 0.6667, 0.5352], ["C", 0.0, 0.1667, 0.5352], ["Si", 0.1667, 0.5, 0.4934], ["Si", 0.3333, 0.8333, 0.4934], ["Si", 0.1667, 1.0, 0.4934], ["Si", 0.3333, 0.3333, 0.4934], ["Si", 0.5, 0.6667, 0.4934], ["Si", 0.5, 0.1667, 0.4934], ["Si", 0.6667, 0.5, 0.4934], ["Si", 0.8333, 0.8333, 0.4934], ["Si", 0.6667, 1.0, 0.4934], ["Si", 0.8333, 0.3333, 0.4934], ["Si", 0.0, 0.6667, 0.4934], ["Si", 0.0, 0.1667, 0.4934], ["C", 0.1667, 0.6667, 0.4795], ["C", 0.3333, 0.0, 0.4795], ["C", 0.1667, 0.1667, 0.4795], ["C", 0.3333, 0.5, 0.4795], ["C", 0.5, 0.8333, 0.4795], ["C", 0.5, 0.3333, 0.4795], ["C", 0.6667, 0.6667, 0.4795], ["C", 0.8333, 0.0, 0.4795], ["C", 0.6667, 0.1667, 0.4795], ["C", 0.8333, 0.5, 0.4795], ["C", 0.0, 0.8333, 0.4795], ["C", 0.0, 0.3333, 0.4795], ["Si", 0.1667, 0.6667, 0.4378], ["Si", 0.3333, 0.0, 0.4378], ["Si", 0.1667, 0.1667, 0.4378], ["Si", 0.3333, 0.5, 0.4378], ["Si", 0.5, 0.8333, 0.4378], ["Si", 0.5, 0.3333, 0.4378], ["Si", 0.6667, 0.6667, 0.4378], ["Si", 0.8333, 0.0, 0.4378], ["Si", 0.6667, 0.1667, 0.4378], ["Si", 0.8333, 0.5, 0.4378], ["Si", 0.0, 0.8333, 0.4378], ["Si", 0.0, 0.3333, 0.4378], ["C", 1.0, 0.5, 0.4241], ["C", 0.1667, 0.8333, 0.4241], ["C", 0.0, 0.0, 0.4241], ["C", 0.1667, 0.3333, 0.4241], ["C", 0.3333, 0.6667, 0.4241], ["C", 0.3333, 0.1667, 0.4241], ["C", 0.5, 0.5, 0.4241], ["C", 0.6667, 0.8333, 0.4241], ["C", 0.5, 1.0, 0.4241], ["C", 0.6667, 0.3333, 0.4241], ["C", 0.8333, 0.6667, 0.4241], ["C", 0.8333, 0.1667, 0.4241], ["Si", 1.0, 0.5, 0.3823], ["Si", 0.1667, 0.8333, 0.3823], ["Si", 0.0, 0.0, 0.3823], ["Si", 0.1667, 0.3333, 0.3823], ["Si", 0.3333, 0.6667, 0.3823], ["Si", 0.3333, 0.1667, 0.3823], ["Si", 0.5, 0.5, 0.3823], ["Si", 0.6667, 0.8333, 0.3823], ["Si", 0.5, 1.0, 0.3823], ["Si", 0.6667, 0.3333, 0.3823], ["Si", 0.8333, 0.6667, 0.3823], ["Si", 0.8333, 0.1667, 0.3823], ["C", 0.1667, 0.6667, 0.3684], ["C", 0.3333, 0.0, 0.3684], ["C", 0.1667, 0.1667, 0.3684], ["C", 0.3333, 0.5, 0.3684], ["C", 0.5, 0.8333, 0.3684], ["C", 0.5, 0.3333, 0.3684], ["C", 0.6667, 0.6667, 0.3684], ["C", 0.8333, 0.0, 0.3684], ["C", 0.6667, 0.1667, 0.3684], ["C", 0.8333, 0.5, 0.3684], ["C", 0.0, 0.8333, 0.3684], ["C", 0.0, 0.3333, 0.3684], ["H", 0.1667, 0.6667, 0.3448], ["H", 0.3333, 0.0, 0.3448], ["H", 0.1667, 0.1667, 0.3448], ["H", 0.3333, 0.5, 0.3448], ["H", 0.5, 0.8333, 0.3448], ["H", 0.5, 0.3333, 0.3448], ["H", 0.6667, 0.6667, 0.3448], ["H", 0.8333, 0.0, 0.3448], ["H", 0.6667, 0.1667, 0.3448], ["H", 0.8333, 0.5, 0.3448], ["H", 0.0, 0.8333, 0.3448], ["H", 0.0, 0.3333, 0.3448], ["Si", 0.9967, 0.4955, 0.9994], ["Si", 0.1642, 0.8333, 0.0005], ["Si", 0.997, 0.0003, 0.0003], ["Si", 0.1645, 0.3322, 0.999], ["Si", 0.3336, 0.6661, 0.0015], ["Si", 0.3297, 0.1659, 0.0001], ["Si", 0.4987, 0.4994, 0.9994], ["Si", 0.6613, 0.8277, 0.0024], ["Si", 0.4942, 0.9908, 0.999], ["Si", 0.6612, 0.3328, 0.9983], ["Si", 0.8327, 0.6678, 0.9987], ["Si", 0.8312, 0.1639, 0.999], ["C", 0.1644, 0.6648, 0.0134], ["C", 0.3327, 0.9987, 0.0134], ["C", 0.1634, 0.1662, 0.0139], ["C", 0.3311, 0.4983, 0.0136], ["C", 0.4977, 0.8311, 0.0151], ["C", 0.4972, 0.3326, 0.0135], ["C", 0.6658, 0.664, 0.0141], ["C", 0.8292, 0.9972, 0.0138], ["C", 0.6621, 0.1633, 0.0115], ["C", 0.8308, 0.4987, 0.0124], ["C", 0.9985, 0.8337, 0.0136], ["C", 0.9971, 0.3303, 0.0134], ["Si", 0.166, 0.6661, 0.0555], ["Si", 0.3336, 1.0, 0.0554], ["Si", 0.1661, 0.1668, 0.0555], ["Si", 0.3328, 0.4993, 0.0555], ["Si", 0.4996, 0.8333, 0.0564], ["Si", 0.4998, 0.3334, 0.0553], ["Si", 0.6667, 0.6659, 0.0557], ["Si", 0.8329, 0.9999, 0.0557], ["Si", 0.6657, 0.1663, 0.0547], ["Si", 0.8326, 0.4997, 0.0549], ["Si", 0.9997, 0.8334, 0.0555], ["Si", 0.9995, 0.3327, 0.0553], ["C", 0.1667, 0.5, 0.0693], ["C", 0.3333, 0.8333, 0.0693], ["C", 0.1667, 1.0, 0.0693], ["C", 0.3333, 0.3333, 0.0693], ["C", 0.5, 0.6667, 0.0693], ["C", 0.5, 0.1667, 0.0693], ["C", 0.6667, 0.5, 0.0693], ["C", 0.8333, 0.8333, 0.0693], ["C", 0.6667, 1.0, 0.0693], ["C", 0.8333, 0.3333, 0.0693], ["C", 0.0, 0.6667, 0.0693], ["C", 0.0, 0.1667, 0.0693], ["Si", 0.1667, 0.5, 0.1111], ["Si", 0.3333, 0.8333, 0.1111], ["Si", 0.1667, 1.0, 0.1111], ["Si", 0.3333, 0.3333, 0.1111], ["Si", 0.5, 0.6667, 0.1111], ["Si", 0.5, 0.1667, 0.1111], ["Si", 0.6667, 0.5, 0.1111], ["Si", 0.8333, 0.8333, 0.1111], ["Si", 0.6667, 1.0, 0.1111], ["Si", 0.8333, 0.3333, 0.1111], ["Si", 0.0, 0.6667, 0.1111], ["Si", 0.0, 0.1667, 0.1111], ["C", 0.1667, 0.6667, 0.125], ["C", 0.3333, 0.0, 0.125], ["C", 0.1667, 0.1667, 0.125], ["C", 0.3333, 0.5, 0.125], ["C", 0.5, 0.8333, 0.125], ["C", 0.5, 0.3333, 0.125], ["C", 0.6667, 0.6667, 0.125], ["C", 0.8333, 0.0, 0.125], ["C", 0.6667, 0.1667, 0.125], ["C", 0.8333, 0.5, 0.125], ["C", 0.0, 0.8333, 0.125], ["C", 0.0, 0.3333, 0.125], ["Si", 0.1667, 0.6667, 0.1666], ["Si", 0.3333, 0.0, 0.1666], ["Si", 0.1667, 0.1667, 0.1666], ["Si", 0.3333, 0.5, 0.1666], ["Si", 0.5, 0.8333, 0.1666], ["Si", 0.5, 0.3333, 0.1666], ["Si", 0.6667, 0.6667, 0.1666], ["Si", 0.8333, 0.0, 0.1666], ["Si", 0.6667, 0.1667, 0.1666], ["Si", 0.8333, 0.5, 0.1666], ["Si", 0.0, 0.8333, 0.1666], ["Si", 0.0, 0.3333, 0.1666], ["C", 1.0, 0.5, 0.1804], ["C", 0.1667, 0.8333, 0.1804], ["C", 0.0, 0.0, 0.1804], ["C", 0.1667, 0.3333, 0.1804], ["C", 0.3333, 0.6667, 0.1804], ["C", 0.3333, 0.1667, 0.1804], ["C", 0.5, 0.5, 0.1804], ["C", 0.6667, 0.8333, 0.1804], ["C", 0.5, 1.0, 0.1804], ["C", 0.6667, 0.3333, 0.1804], ["C", 0.8333, 0.6667, 0.1804], ["C", 0.8333, 0.1667, 0.1804], ["Si", 1.0, 0.5, 0.2221], ["Si", 0.1667, 0.8333, 0.2221], ["Si", 0.0, 0.0, 0.2221], ["Si", 0.1667, 0.3333, 0.2221], ["Si", 0.3333, 0.6667, 0.2221], ["Si", 0.3333, 0.1667, 0.2221], ["Si", 0.5, 0.5, 0.2221], ["Si", 0.6667, 0.8333, 0.2221], ["Si", 0.5, 1.0, 0.2221], ["Si", 0.6667, 0.3333, 0.2221], ["Si", 0.8333, 0.6667, 0.2221], ["Si", 0.8333, 0.1667, 0.2221], ["C", 0.1667, 0.6667, 0.2361], ["C", 0.3333, 0.0, 0.2361], ["C", 0.1667, 0.1667, 0.2361], ["C", 0.3333, 0.5, 0.2361], ["C", 0.5, 0.8333, 0.2361], ["C", 0.5, 0.3333, 0.2361], ["C", 0.6667, 0.6667, 0.2361], ["C", 0.8333, 0.0, 0.2361], ["C", 0.6667, 0.1667, 0.2361], ["C", 0.8333, 0.5, 0.2361], ["C", 0.0, 0.8333, 0.2361], ["C", 0.0, 0.3333, 0.2361], ["H", 0.1667, 0.6667, 0.2597], ["H", 0.3333, 0.0, 0.2597], ["H", 0.1667, 0.1667, 0.2597], ["H", 0.3333, 0.5, 0.2597], ["H", 0.5, 0.8333, 0.2597], ["H", 0.5, 0.3333, 0.2597], ["H", 0.6667, 0.6667, 0.2597], ["H", 0.8333, 0.0, 0.2597], ["H", 0.6667, 0.1667, 0.2597], ["H", 0.8333, 0.5, 0.2597], ["H", 0.0, 0.8333, 0.2597], ["H", 0.0, 0.3333, 0.2597], ["Mg", 0.6773, 0.6617, 0.662], ["O", 0.8303, 0.591, 0.7985], ["Mg", 0.1671, 0.6662, 0.9472], ["Si", 0.147, 0.6661, 0.7832], ["Mg", 0.3019, 0.9944, 0.7905], ["N", 0.3689, 0.2242, 0.8493], ["O", 0.4761, 0.4048, 0.7546], ["O", 0.3188, 0.1579, 0.9646], ["O", 0.1797, 0.6605, 0.906], ["O", 0.849, 0.1165, 0.7929], ["Si", 0.6325, 0.3383, 0.9264], ["O", 0.9871, 0.0052, 0.6402], ["Mg", 0.9919, 0.5124, 0.89], ["O", 0.4775, 0.0662, 0.8216], ["O", 0.3745, 0.3728, 0.6909], ["Mg", 0.9273, 0.3219, 0.9369], ["Mg", 0.2423, 0.5773, 0.8257], ["Mg", 0.164, 0.7995, 0.8738], ["O", 0.7978, 0.3068, 0.6875], ["Mg", 0.669, 0.6489, 0.9366], ["O", 0.5024, 0.0016, 0.6412], ["O", 0.6501, 0.0141, 0.7311], ["O", 0.8197, 0.8426, 0.9127], ["O", 0.1276, 0.8023, 0.7934], ["Si", 0.5202, 0.2302, 0.8325], ["Mg", 0.6297, 0.5336, 0.7939], ["O", 0.8476, 0.162, 0.6386], ["Mg", 0.3356, 0.0143, 0.94], ["O", 0.8371, 0.1574, 0.963], ["Si", 0.5105, 0.8197, 0.9434], ["Si", 0.1929, 0.1105, 0.8352], ["N", 0.9416, 0.6353, 0.8635], ["Mg", 0.9666, 0.8833, 0.8793], ["Mg", 0.5549, 0.8136, 0.7164], ["O", 0.1627, 0.8318, 0.964], ["O", 0.3376, 0.669, 0.6407], ["Mg", 0.3979, 0.4295, 0.8412], ["N", 0.0908, 0.2497, 0.7471], ["O", 0.5524, 0.3261, 0.8029], ["O", 0.7794, 0.3066, 0.7561], ["Mg", 0.6633, 0.0926, 0.7722], ["O", 0.8947, 0.0804, 0.6877], ["O", 0.6162, 0.7164, 0.7982], ["O", 0.3364, 0.1876, 0.6428], ["Mg", 0.0025, 0.3586, 0.665], ["O", 0.3336, 0.469, 0.8042], ["O", 0.2543, 0.4663, 0.8635], ["Mg", 0.2531, 0.4082, 0.722], ["O", 0.6731, 0.316, 0.8524], ["O", 0.6941, 0.4869, 0.6846], ["O", 0.9897, 0.0036, 0.9636], ["Mg", 0.8602, 0.061, 0.8341], ["O", 0.1527, 0.3383, 0.6402], ["Mg", 0.9666, 0.7749, 0.8223], ["O", 0.3473, 0.68, 0.9643], ["O", 0.9235, 0.9166, 0.7391], ["Mg", 0.3409, 0.4756, 0.9385], ["O", 0.6544, 0.3375, 0.9623], ["Mg", 0.8089, 0.9824, 0.9419], ["Mg", 0.9797, 0.3223, 0.777], ["Mg", 0.8207, 0.1962, 0.7198], ["O", 0.0059, 0.4934, 0.9632], ["O", 0.6307, 0.4788, 0.912], ["Si", 0.6558, 0.7303, 0.8337], ["O", 0.4575, 0.0772, 0.7595], ["Mg", 0.2816, 0.3027, 0.7781], ["Si", 0.3513, 0.2182, 0.6786], ["O", 0.985, 0.5051, 0.6416], ["Mg", 0.4307, 0.6316, 0.7764], ["O", 0.5033, 0.5109, 0.9638], ["O", 0.1701, 0.3323, 0.9626], ["O", 0.8357, 0.6839, 0.9629], ["O", 0.2044, 0.0862, 0.6926], ["Mg", 0.0829, 0.922, 0.6664], ["O", 0.7077, 0.8694, 0.6426], ["Mg", 0.3152, 0.4934, 0.6615], ["Si", 0.6651, 0.3266, 0.6756], ["Mg", 0.7548, 0.2172, 0.88], ["O", 0.4913, 0.1888, 0.9157], ["O", 0.4996, 0.2064, 0.6898], ["O", 0.321, 0.7235, 0.7873], ["Mg", 0.3244, 0.1664, 0.8923], ["O", 0.4659, 0.6766, 0.9196], ["Si", 0.8431, 0.7658, 0.7207], ["Mg", 0.8863, 0.4931, 0.8269], ["O", 0.0919, 0.6257, 0.7483], ["Mg", 0.4732, 0.0263, 0.7196], ["O", 0.7827, 0.3521, 0.913], ["O", 0.3005, 0.7624, 0.8521], ["Mg", 0.7221, 0.5193, 0.8719], ["N", 0.8264, 0.8563, 0.843], ["O", 0.6604, 0.3234, 0.64], ["O", 0.5018, 0.5294, 0.6407], ["Mg", 0.5639, 0.2837, 0.7622], ["O", 0.4084, 0.6171, 0.7327], ["N", 0.1597, 0.9772, 0.9107], ["Mg", 0.9997, 0.8463, 0.9402], ["O", 0.1682, 0.4811, 0.6925], ["O", 0.9521, 0.7719, 0.694], ["Mg", 0.1616, 0.1549, 0.9409], ["Mg", 0.239, 0.6519, 0.7194], ["O", 0.8405, 0.6836, 0.6392], ["O", 0.6092, 0.5595, 0.8423], ["Mg", 0.3462, 0.6651, 0.8835], ["Mg", 0.5711, 0.5193, 0.7198], ["O", 0.701, 0.0428, 0.8589], ["Si", 0.1338, 0.3121, 0.8801], ["N", 0.1764, 0.1062, 0.7985], ["N", 0.0508, 0.5047, 0.8024], ["O", 0.0923, 0.1776, 0.8541], ["Mg", 0.8805, 0.5337, 0.7606], ["O", 0.6218, 0.9444, 0.9198], ["O", 0.2392, 0.2989, 0.9064], ["O", 0.538, 0.7512, 0.8543], ["O", 0.643, 0.8206, 0.9653], ["O", 0.4729, 0.9504, 0.9622], ["Mg", 0.4959, 0.9144, 0.8423], ["Mg", 0.6887, 0.8814, 0.8844], ["Mg", 0.3474, 0.837, 0.6598], ["Si", 0.8523, 0.0259, 0.6543], ["O", 0.688, 0.738, 0.7031], ["O", 0.776, 0.6166, 0.7393], ["O", 0.1717, 0.839, 0.6421], ["Mg", 0.9868, 0.0563, 0.7744], ["Mg", 0.0471, 0.0934, 0.7159], ["O", 0.1274, 0.9452, 0.8482], ["Mg", 0.9079, 0.5995, 0.6685], ["O", 0.3809, 0.8363, 0.7014], ["N", 0.985, 0.31, 0.8926]]}, "structure_after_r2scan": {"lattice_angstrom": [[9.228, 5.328, 0.0], [-9.228, 5.328, 0.0], [0.0, 0.0, 45.337]], "sites_fractional": [["Si", 0.9991, 0.5041, 0.6054], ["Si", 0.1703, 0.8363, 0.6054], ["Si", 0.0017, 0.0027, 0.6025], ["Si", 0.1646, 0.3354, 0.6046], ["Si", 0.3347, 0.667, 0.6049], ["Si", 0.3366, 0.1725, 0.606], ["Si", 0.5007, 0.5064, 0.605], ["Si", 0.6712, 0.84, 0.6045], ["Si", 0.5028, 0.0032, 0.6061], ["Si", 0.6669, 0.3341, 0.6042], ["Si", 0.8355, 0.6701, 0.6036], ["Si", 0.8355, 0.1705, 0.602], ["C", 0.1679, 0.6691, 0.5913], ["C", 0.3356, 0.0049, 0.5918], ["C", 0.1687, 0.1693, 0.5913], ["C", 0.3328, 0.5006, 0.5905], ["C", 0.5027, 0.8356, 0.5914], ["C", 0.5013, 0.3377, 0.5916], ["C", 0.6689, 0.6721, 0.591], ["C", 0.8356, 0.0031, 0.5895], ["C", 0.6679, 0.1685, 0.5905], ["C", 0.8329, 0.5019, 0.5906], ["C", 0.0036, 0.8367, 0.5907], ["C", 0.0003, 0.3379, 0.5903], ["Si", 0.1668, 0.667, 0.5494], ["Si", 0.3337, 0.001, 0.5497], ["Si", 0.1675, 0.1672, 0.5491], ["Si", 0.3331, 0.5, 0.5491], ["Si", 0.5005, 0.8335, 0.5494], ["Si", 0.4999, 0.3339, 0.5494], ["Si", 0.6665, 0.6676, 0.5491], ["Si", 0.8332, 1.0, 0.5482], ["Si", 0.6664, 0.1667, 0.5489], ["Si", 0.8332, 0.5, 0.549], ["Si", 0.0012, 0.834, 0.5489], ["Si", 0.0002, 0.3349, 0.5488], ["C", 0.1667, 0.5, 0.5352], ["C", 0.3333, 0.8333, 0.5352], ["C", 0.1667, 1.0, 0.5352], ["C", 0.3333, 0.3333, 0.5352], ["C", 0.5, 0.6667, 0.5352], ["C", 0.5, 0.1667, 0.5352], ["C", 0.6667, 0.5, 0.5352], ["C", 0.8333, 0.8333, 0.5352], ["C", 0.6667, 1.0, 0.5352], ["C", 0.8333, 0.3333, 0.5352], ["C", 0.0, 0.6667, 0.5352], ["C", 0.0, 0.1667, 0.5352], ["Si", 0.1667, 0.5, 0.4934], ["Si", 0.3333, 0.8333, 0.4934], ["Si", 0.1667, 1.0, 0.4934], ["Si", 0.3333, 0.3333, 0.4934], ["Si", 0.5, 0.6667, 0.4934], ["Si", 0.5, 0.1667, 0.4934], ["Si", 0.6667, 0.5, 0.4934], ["Si", 0.8333, 0.8333, 0.4934], ["Si", 0.6667, 1.0, 0.4934], ["Si", 0.8333, 0.3333, 0.4934], ["Si", 0.0, 0.6667, 0.4934], ["Si", 0.0, 0.1667, 0.4934], ["C", 0.1667, 0.6667, 0.4795], ["C", 0.3333, 0.0, 0.4795], ["C", 0.1667, 0.1667, 0.4795], ["C", 0.3333, 0.5, 0.4795], ["C", 0.5, 0.8333, 0.4795], ["C", 0.5, 0.3333, 0.4795], ["C", 0.6667, 0.6667, 0.4795], ["C", 0.8333, 0.0, 0.4795], ["C", 0.6667, 0.1667, 0.4795], ["C", 0.8333, 0.5, 0.4795], ["C", 0.0, 0.8333, 0.4795], ["C", 0.0, 0.3333, 0.4795], ["Si", 0.1667, 0.6667, 0.4378], ["Si", 0.3333, 0.0, 0.4378], ["Si", 0.1667, 0.1667, 0.4378], ["Si", 0.3333, 0.5, 0.4378], ["Si", 0.5, 0.8333, 0.4378], ["Si", 0.5, 0.3333, 0.4378], ["Si", 0.6667, 0.6667, 0.4378], ["Si", 0.8333, 0.0, 0.4378], ["Si", 0.6667, 0.1667, 0.4378], ["Si", 0.8333, 0.5, 0.4378], ["Si", 0.0, 0.8333, 0.4378], ["Si", 0.0, 0.3333, 0.4378], ["C", 1.0, 0.5, 0.4241], ["C", 0.1667, 0.8333, 0.4241], ["C", 0.0, 0.0, 0.4241], ["C", 0.1667, 0.3333, 0.4241], ["C", 0.3333, 0.6667, 0.4241], ["C", 0.3333, 0.1667, 0.4241], ["C", 0.5, 0.5, 0.4241], ["C", 0.6667, 0.8333, 0.4241], ["C", 0.5, 1.0, 0.4241], ["C", 0.6667, 0.3333, 0.4241], ["C", 0.8333, 0.6667, 0.4241], ["C", 0.8333, 0.1667, 0.4241], ["Si", 1.0, 0.5, 0.3823], ["Si", 0.1667, 0.8333, 0.3823], ["Si", 0.0, 0.0, 0.3823], ["Si", 0.1667, 0.3333, 0.3823], ["Si", 0.3333, 0.6667, 0.3823], ["Si", 0.3333, 0.1667, 0.3823], ["Si", 0.5, 0.5, 0.3823], ["Si", 0.6667, 0.8333, 0.3823], ["Si", 0.5, 1.0, 0.3823], ["Si", 0.6667, 0.3333, 0.3823], ["Si", 0.8333, 0.6667, 0.3823], ["Si", 0.8333, 0.1667, 0.3823], ["C", 0.1667, 0.6667, 0.3684], ["C", 0.3333, 0.0, 0.3684], ["C", 0.1667, 0.1667, 0.3684], ["C", 0.3333, 0.5, 0.3684], ["C", 0.5, 0.8333, 0.3684], ["C", 0.5, 0.3333, 0.3684], ["C", 0.6667, 0.6667, 0.3684], ["C", 0.8333, 0.0, 0.3684], ["C", 0.6667, 0.1667, 0.3684], ["C", 0.8333, 0.5, 0.3684], ["C", 0.0, 0.8333, 0.3684], ["C", 0.0, 0.3333, 0.3684], ["H", 0.1667, 0.6667, 0.3448], ["H", 0.3333, 0.0, 0.3448], ["H", 0.1667, 0.1667, 0.3448], ["H", 0.3333, 0.5, 0.3448], ["H", 0.5, 0.8333, 0.3448], ["H", 0.5, 0.3333, 0.3448], ["H", 0.6667, 0.6667, 0.3448], ["H", 0.8333, 0.0, 0.3448], ["H", 0.6667, 0.1667, 0.3448], ["H", 0.8333, 0.5, 0.3448], ["H", 0.0, 0.8333, 0.3448], ["H", 0.0, 0.3333, 0.3448], ["Si", 0.997, 0.494, 0.9995], ["Si", 0.1643, 0.8312, 0.0005], ["Si", 0.9973, 0.9984, 0.0005], ["Si", 0.1642, 0.3303, 0.999], ["Si", 0.3343, 0.6648, 0.0014], ["Si", 0.3308, 0.1641, 0.0002], ["Si", 0.4995, 0.4973, 0.9995], ["Si", 0.6618, 0.8262, 0.0026], ["Si", 0.495, 0.9892, 0.9991], ["Si", 0.6621, 0.3309, 0.9986], ["Si", 0.8327, 0.6657, 0.9989], ["Si", 0.8309, 0.1615, 0.9992], ["C", 0.165, 0.6633, 0.0134], ["C", 0.333, 0.9968, 0.0134], ["C", 0.1642, 0.1648, 0.0139], ["C", 0.3314, 0.4968, 0.0134], ["C", 0.4982, 0.8295, 0.0152], ["C", 0.498, 0.3307, 0.0136], ["C", 0.6659, 0.6626, 0.0142], ["C", 0.8294, 0.9953, 0.014], ["C", 0.6625, 0.1619, 0.0117], ["C", 0.8312, 0.497, 0.0126], ["C", 0.9988, 0.832, 0.0138], ["C", 0.9972, 0.3287, 0.0135], ["Si", 0.1661, 0.6658, 0.0554], ["Si", 0.3337, 0.9997, 0.0553], ["Si", 0.1661, 0.1665, 0.0554], ["Si", 0.3327, 0.4991, 0.0553], ["Si", 0.4996, 0.833, 0.0563], ["Si", 0.4998, 0.3331, 0.0552], ["Si", 0.6667, 0.6656, 0.0556], ["Si", 0.8329, 0.9995, 0.0556], ["Si", 0.6655, 0.1658, 0.0546], ["Si", 0.8327, 0.4995, 0.0548], ["Si", 0.9997, 0.8332, 0.0554], ["Si", 0.9995, 0.3324, 0.0551], ["C", 0.1667, 0.5, 0.0693], ["C", 0.3333, 0.8333, 0.0693], ["C", 0.1667, 1.0, 0.0693], ["C", 0.3333, 0.3333, 0.0693], ["C", 0.5, 0.6667, 0.0693], ["C", 0.5, 0.1667, 0.0693], ["C", 0.6667, 0.5, 0.0693], ["C", 0.8333, 0.8333, 0.0693], ["C", 0.6667, 1.0, 0.0693], ["C", 0.8333, 0.3333, 0.0693], ["C", 0.0, 0.6667, 0.0693], ["C", 0.0, 0.1667, 0.0693], ["Si", 0.1667, 0.5, 0.1111], ["Si", 0.3333, 0.8333, 0.1111], ["Si", 0.1667, 1.0, 0.1111], ["Si", 0.3333, 0.3333, 0.1111], ["Si", 0.5, 0.6667, 0.1111], ["Si", 0.5, 0.1667, 0.1111], ["Si", 0.6667, 0.5, 0.1111], ["Si", 0.8333, 0.8333, 0.1111], ["Si", 0.6667, 1.0, 0.1111], ["Si", 0.8333, 0.3333, 0.1111], ["Si", 0.0, 0.6667, 0.1111], ["Si", 0.0, 0.1667, 0.1111], ["C", 0.1667, 0.6667, 0.125], ["C", 0.3333, 0.0, 0.125], ["C", 0.1667, 0.1667, 0.125], ["C", 0.3333, 0.5, 0.125], ["C", 0.5, 0.8333, 0.125], ["C", 0.5, 0.3333, 0.125], ["C", 0.6667, 0.6667, 0.125], ["C", 0.8333, 0.0, 0.125], ["C", 0.6667, 0.1667, 0.125], ["C", 0.8333, 0.5, 0.125], ["C", 0.0, 0.8333, 0.125], ["C", 0.0, 0.3333, 0.125], ["Si", 0.1667, 0.6667, 0.1666], ["Si", 0.3333, 0.0, 0.1666], ["Si", 0.1667, 0.1667, 0.1666], ["Si", 0.3333, 0.5, 0.1666], ["Si", 0.5, 0.8333, 0.1666], ["Si", 0.5, 0.3333, 0.1666], ["Si", 0.6667, 0.6667, 0.1666], ["Si", 0.8333, 0.0, 0.1666], ["Si", 0.6667, 0.1667, 0.1666], ["Si", 0.8333, 0.5, 0.1666], ["Si", 0.0, 0.8333, 0.1666], ["Si", 0.0, 0.3333, 0.1666], ["C", 1.0, 0.5, 0.1804], ["C", 0.1667, 0.8333, 0.1804], ["C", 0.0, 0.0, 0.1804], ["C", 0.1667, 0.3333, 0.1804], ["C", 0.3333, 0.6667, 0.1804], ["C", 0.3333, 0.1667, 0.1804], ["C", 0.5, 0.5, 0.1804], ["C", 0.6667, 0.8333, 0.1804], ["C", 0.5, 1.0, 0.1804], ["C", 0.6667, 0.3333, 0.1804], ["C", 0.8333, 0.6667, 0.1804], ["C", 0.8333, 0.1667, 0.1804], ["Si", 1.0, 0.5, 0.2221], ["Si", 0.1667, 0.8333, 0.2221], ["Si", 0.0, 0.0, 0.2221], ["Si", 0.1667, 0.3333, 0.2221], ["Si", 0.3333, 0.6667, 0.2221], ["Si", 0.3333, 0.1667, 0.2221], ["Si", 0.5, 0.5, 0.2221], ["Si", 0.6667, 0.8333, 0.2221], ["Si", 0.5, 1.0, 0.2221], ["Si", 0.6667, 0.3333, 0.2221], ["Si", 0.8333, 0.6667, 0.2221], ["Si", 0.8333, 0.1667, 0.2221], ["C", 0.1667, 0.6667, 0.2361], ["C", 0.3333, 0.0, 0.2361], ["C", 0.1667, 0.1667, 0.2361], ["C", 0.3333, 0.5, 0.2361], ["C", 0.5, 0.8333, 0.2361], ["C", 0.5, 0.3333, 0.2361], ["C", 0.6667, 0.6667, 0.2361], ["C", 0.8333, 0.0, 0.2361], ["C", 0.6667, 0.1667, 0.2361], ["C", 0.8333, 0.5, 0.2361], ["C", 0.0, 0.8333, 0.2361], ["C", 0.0, 0.3333, 0.2361], ["H", 0.1667, 0.6667, 0.2597], ["H", 0.3333, 0.0, 0.2597], ["H", 0.1667, 0.1667, 0.2597], ["H", 0.3333, 0.5, 0.2597], ["H", 0.5, 0.8333, 0.2597], ["H", 0.5, 0.3333, 0.2597], ["H", 0.6667, 0.6667, 0.2597], ["H", 0.8333, 0.0, 0.2597], ["H", 0.6667, 0.1667, 0.2597], ["H", 0.8333, 0.5, 0.2597], ["H", 0.0, 0.8333, 0.2597], ["H", 0.0, 0.3333, 0.2597], ["Mg", 0.6767, 0.6512, 0.6623], ["O", 0.8354, 0.5784, 0.7983], ["Mg", 0.1674, 0.6633, 0.9468], ["Si", 0.1525, 0.6518, 0.7834], ["Mg", 0.3069, 0.9793, 0.7916], ["N", 0.3756, 0.2122, 0.8498], ["O", 0.4893, 0.3972, 0.7559], ["O", 0.3205, 0.1552, 0.9647], ["O", 0.1827, 0.6452, 0.9061], ["O", 0.8545, 0.1021, 0.7927], ["Si", 0.6398, 0.3311, 0.9269], ["O", 0.9865, 0.002, 0.6402], ["Mg", 0.9967, 0.4948, 0.8899], ["O", 0.4817, 0.0511, 0.8226], ["O", 0.376, 0.3656, 0.6908], ["Mg", 0.9399, 0.3175, 0.9381], ["Mg", 0.2481, 0.562, 0.8255], ["Mg", 0.1641, 0.7801, 0.8727], ["O", 0.7958, 0.2994, 0.6871], ["Mg", 0.6702, 0.6406, 0.9367], ["O", 0.5024, 0.9985, 0.6412], ["O", 0.6491, 0.001, 0.731], ["O", 0.8251, 0.8402, 0.9134], ["O", 0.1337, 0.7867, 0.7947], ["Si", 0.5263, 0.2155, 0.8335], ["Mg", 0.6332, 0.5182, 0.795], ["O", 0.8485, 0.1588, 0.6388], ["Mg", 0.3369, 0.0102, 0.9406], ["O", 0.836, 0.1525, 0.9634], ["Si", 0.5115, 0.8147, 0.9436], ["Si", 0.2006, 0.0976, 0.8359], ["N", 0.9475, 0.6141, 0.8625], ["Mg", 0.9811, 0.8946, 0.8802], ["Mg", 0.5575, 0.803, 0.7161], ["O", 0.1625, 0.8281, 0.9641], ["O", 0.3355, 0.6645, 0.6408], ["Mg", 0.4052, 0.4181, 0.8423], ["N", 0.1046, 0.2409, 0.7482], ["O", 0.5642, 0.3116, 0.8039], ["O", 0.7832, 0.2925, 0.7559], ["Mg", 0.669, 0.0766, 0.7723], ["O", 0.8932, 0.0727, 0.6879], ["O", 0.6235, 0.7051, 0.7991], ["O", 0.3361, 0.1838, 0.6427], ["Mg", 0.0049, 0.3547, 0.6647], ["O", 0.345, 0.4567, 0.8048], ["O", 0.2565, 0.4521, 0.8637], ["Mg", 0.2566, 0.3988, 0.7219], ["O", 0.6762, 0.2986, 0.854], ["O", 0.6944, 0.4809, 0.6849], ["O", 0.9901, 0.0003, 0.9639], ["Mg", 0.8642, 0.0464, 0.8341], ["O", 0.1543, 0.3359, 0.6402], ["Mg", 0.971, 0.7602, 0.8233], ["O", 0.349, 0.679, 0.9642], ["O", 0.928, 0.9103, 0.7389], ["Mg", 0.3416, 0.4699, 0.9389], ["O", 0.6568, 0.3341, 0.9627], ["Mg", 0.8091, 0.979, 0.9421], ["Mg", 0.9851, 0.3077, 0.7764], ["Mg", 0.8126, 0.1843, 0.7188], ["O", 0.0079, 0.4915, 0.9635], ["O", 0.6401, 0.4722, 0.9122], ["Si", 0.6631, 0.7177, 0.8346], ["O", 0.4607, 0.0637, 0.7605], ["Mg", 0.2895, 0.2903, 0.7783], ["Si", 0.3524, 0.2118, 0.6783], ["O", 0.9864, 0.5005, 0.6415], ["Mg", 0.4392, 0.6186, 0.7767], ["O", 0.5039, 0.5068, 0.9639], ["O", 0.1679, 0.3291, 0.9626], ["O", 0.8359, 0.6808, 0.9632], ["O", 0.2061, 0.0792, 0.6925], ["Mg", 0.0825, 0.9178, 0.666], ["O", 0.7073, 0.8664, 0.6426], ["Mg", 0.3162, 0.4894, 0.6616], ["Si", 0.6641, 0.3208, 0.6754], ["Mg", 0.7573, 0.2, 0.8816], ["O", 0.4974, 0.1821, 0.9163], ["O", 0.4995, 0.1989, 0.6893], ["O", 0.3266, 0.7081, 0.7868], ["Mg", 0.3313, 0.1607, 0.893], ["O", 0.4711, 0.6702, 0.9201], ["Si", 0.8484, 0.7601, 0.7205], ["Mg", 0.8903, 0.476, 0.826], ["O", 0.0967, 0.6172, 0.7483], ["Mg", 0.4706, 0.0118, 0.7206], ["O", 0.789, 0.3407, 0.9141], ["O", 0.3067, 0.7482, 0.8521], ["Mg", 0.7307, 0.5063, 0.872], ["N", 0.8331, 0.844, 0.8441], ["O", 0.6605, 0.3217, 0.64], ["O", 0.5013, 0.5261, 0.6406], ["Mg", 0.5717, 0.2704, 0.7629], ["O", 0.4164, 0.6054, 0.7325], ["N", 0.1615, 0.9759, 0.9117], ["Mg", 0.9988, 0.8423, 0.9406], ["O", 0.1686, 0.4718, 0.693], ["O", 0.9565, 0.7669, 0.6937], ["Mg", 0.1634, 0.1501, 0.9412], ["Mg", 0.2419, 0.6419, 0.7195], ["O", 0.8401, 0.6784, 0.6392], ["O", 0.617, 0.5468, 0.8428], ["Mg", 0.3516, 0.6523, 0.8836], ["Mg", 0.5756, 0.5146, 0.7211], ["O", 0.7061, 0.0294, 0.8591], ["Si", 0.1386, 0.2988, 0.8806], ["N", 0.1833, 0.0933, 0.7992], ["N", 0.0571, 0.489, 0.8018], ["O", 0.0987, 0.1615, 0.8556], ["Mg", 0.8857, 0.5259, 0.7602], ["O", 0.6208, 0.937, 0.9194], ["O", 0.2485, 0.2943, 0.9069], ["O", 0.5434, 0.736, 0.8552], ["O", 0.6438, 0.8186, 0.9656], ["O", 0.475, 0.9479, 0.9624], ["Mg", 0.5021, 0.9006, 0.8429], ["Mg", 0.6926, 0.8692, 0.8849], ["Mg", 0.3481, 0.8334, 0.6598], ["Si", 0.8513, 0.0214, 0.6543], ["O", 0.6938, 0.7328, 0.7031], ["O", 0.7841, 0.6116, 0.739], ["O", 0.1722, 0.8359, 0.6419], ["Mg", 0.9967, 0.0453, 0.7747], ["Mg", 0.0498, 0.0878, 0.716], ["O", 0.1345, 0.9321, 0.8489], ["Mg", 0.9102, 0.5948, 0.6682], ["O", 0.3825, 0.825, 0.7013], ["N", 0.9886, 0.2926, 0.8936]]}, "definitions": "The barrier for holes is the channel's valence edge less the insulator's, and that for electrons is the insulator's conduction edge less the channel's. By our own rule, the glass's valence edge passes over one filled level for every 20 anions, which in oxides usually puts it 0.2 to 0.7 eV under the highest, and with nitrogen can put it further. Its conduction edge passes over up to as many empty levels that are spread over fewer than ten atoms.", "run_times": ["r²SCAN and HSE06 on the channel's crystal (8 atoms): 8 s on 16 vCPUs (Intel Xeon).", "melt, quench and vibrations of the glass with PET-MAD, 6 runs (129 atoms): 1,455 to 1,826 s each on 4 vCPUs (Intel Xeon).", "r²SCAN relaxation of the glass in the DFT code, 6 runs (129 atoms): 192 to 346 s each on 16 vCPUs (Intel Xeon).", "levels of the glass in the DFT code, once with HSE06 and twice with dielectric-dependent PBE0, 6 runs (129 atoms): 408 to 715 s each on 16 vCPUs (Intel Xeon).", "melt and quench of the insulator on the channel with PET-MAD, 10 runs (297 atoms): 570 to 1,697 s each on 16 vCPUs (AMD EPYC, Intel Xeon).", "r²SCAN relaxation of the stack in the DFT code, 10 runs (393 atoms): 175 to 640 s each on 16 vCPUs (Intel Xeon)."]}